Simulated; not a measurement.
{"formula": "Ag2GaAlSe4", "space_group": "I-4", "property": "point defect", "of": {"defect": "Ag vacancy", "site": ["Ag", "2c", 0, 0.5, 0.25]}, "method": {"name": "HSE06 supercell at one k-point, with the atoms held where r²SCAN+rVV10 left them after a search in PBEsol, and corrected for its size", "program": "VASP 6.6.1, with our DFT code for the band gap and the permittivities, and pydefect 0.10.1 for the correction", "known_error": "This sort of defect wasn't checked systematically, but donors' levels deeper than 0.1 eV were 0.3 eV from measured ones on average, and anion vacancies' 0.5 eV."}, "notes": ["Charges from +1 to −1 were calculated, in a supercell of 48 atoms whose images lie 10.9 Å apart. There, at one mean-value k-point, away from Γ, VASP relaxed seven defect structures with PBEsol, and then, with r²SCAN+rVV10, the best at each charge that the defect held. A relaxation stops, often at its first step in the second functional, once it is predicted to gain under 4 meV more in the first or 8 meV in the second, and that gain is counted. One that runs out of steps may have up to 50 meV left. The size correction (after Kumagai and Oba) uses a static permittivity of 9.2 to 9.4 by axis. Of two sites it is on the one that is lowest at a charge of −1, by 0.04 eV in PBEsol. Its other charges were started only there, and on another site its levels may differ.", "A shallow level's depth isn't the hybrid's own, since the model takes its mass and permittivity from the study in r²SCAN.", "The remaining notes are on the crystal's structure and ground state.", "r²SCAN+rVV10 puts Cu's and Ag's filled d levels too high, so such a compound's gap is typically 0.6 to 1.1 eV too narrow, and can close."], "caution": "Some of these results are doubtful; see the notes after them.", "structure": {"cell": {"a": 5.985, "c": 10.886}, "sites": [["Ag", "2a", 0, 0, 0], ["Ag", "2c", 0, 0.5, 0.25], ["Ga", "2b", 0, 0, 0.5], ["Al", "2d", 0, 0.5, 0.75], ["Se", "8g", 0.2163, 0.2509, 0.6259]], "relaxed_in": "r²SCAN+rVV10", "starting_structure": "a calculated one from the Open Quantum Materials Database"}, "values": {"host_band_gap_eV": 1.88, "stable_charges": [0, -1], "transition_levels": [{"charges": "0/-1", "above_valence_band_eV": 0.08, "below_conduction_band_eV": 1.8, "kind": "shallow acceptor"}]}, "ground_state": {"method": "r²SCAN+rVV10", "program": "our DFT code", "energy_above_hull_meV_per_atom": 1, "magnetic_order": "none"}, "notes_on_the_results": {"notes": ["VASP then ran HSE06 on two of the defect's structures and on the perfect cell, with the atoms held. Those are the states that were stable in r²SCAN or might become so, and the hybrid hasn't tested any other charge. The valence-band top is the perfect cell's highest level, moved by r²SCAN's step from its k-point to the true top, and the gap of 1.9 eV is HSE06's by our DFT code.", "As the Fermi level rises through the gap, the defect's charge goes from 0 to −1. (0/−1) is shallow: no deeper state of its hole was found, and a hydrogen-like model with a calculated band mass of 0.51 free-electron masses binds it by roughly 0.08 eV. No positive state was found to be stable in the gap.", "Counting from the valence-band top, the study from r²SCAN+rVV10's energies, in the same gap, has (0/−1) shallow, about 0.08 eV from the valence-band top by a hydrogen-like model.", "At a charge of −1, its 4 nearest Se (at first 2.64 Å away) move about 0.2 Å inwards.", "In HSE06 some of the charge is in a band at a charge of 0, so that state is left out.", "These further numbers aren't settled. A state at a charge of 0 isn't counted, since some of the charge is in a band. If it is counted, then by HSE06's own states, at 0 and −1, (0/−1) lies 0.08 eV above the valence-band top. The energy of so spread a hole depends on the cell. At its one k-point, the perfect crystal's highest filled level lies 0.20 eV below the valence-band top, and the hole gains up to 0.11 eV by exchange with itself."]}, "run_times": {"this_property": ["Our DFT code, r²SCAN single point, 2 runs (8 atoms): 8 s (4×4×4 k-mesh) and 15 s (200 k-points) on 4 vCPUs (AMD EPYC).", "Our DFT code, r²SCAN single point with band energies, 3 runs (8 atoms): from 9 s (4×4×4 k-mesh, bands at 3 k-points) to 21 s (4×4×4 k-mesh, bands at 62 k-points) on 4 vCPUs (AMD EPYC), summing to 40 s.", "Our DFT code, HSE06 single point with band energies (8 atoms, 75 k-points, bands at 2 k-points): 57 s on 16 vCPUs (AMD EPYC).", "Our DFT code, r²SCAN DFPT Γ-point phonons, permittivity and Born charges with their ground state (8 atoms, 128 k-points, further k-points of its own for the field's response): 78 s on 16 vCPUs (AMD EPYC).", "pydefect, finite-size charge corrections, 9 runs: 2 to 3 s each on 4 vCPUs (Intel Xeon), summing to 19 s.", "Its runs, timed or not, include those on the perfect crystal, and the semilocal search for the defect's structures."]}}